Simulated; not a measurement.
{"fragment": "CH3C(CH)CH3", "formula": "C4H7", "face": "W(110)", "about": "Part of a network of reactions for the thermal atomic layer deposition of W on itself. The slab was cut from the crystal at rev-vdW-DF2's lattice (a = 3.172 Å), and is 6.7 Å thick, with its lowest 50% of atoms held. In rev-vdW-DF2's tests of this slab with Cl, CO and an adatom, a finer k-mesh than the energies' moved an energy of adsorption by up to 0.04 eV (2.1%), a wider cell (where the site was the same) by 0.010 eV (0.5%), and more held layers by 0.02 eV (0.8%), where the percentages are of those energies' mean size.", "method": "Plane-wave PAW DFT. rev-vdW-DF2 made the structures and vibrations, from starts that learned potentials proposed, and r²SCAN+rVV10, optB88-vdW and RPBE are single points on those structures. optB88-vdW is close kin to rev-vdW-DF2, so their agreement shows little, and RPBE has no dispersion, so it binds large fragments too weakly. A star marks what is adsorbed. Each fragment is alone in its cell on a clean face, where a film that grows is crowded and rough. Energies are electronic, with no zero-point energy unless they say so. The slab is W64, with its lowest 32 atoms held, in a cell of 1.14 nm² by 25 Å, with a dipole correction. Its k-mesh is 3×3 for structures and 3×3 for energies, which are extrapolated from a Gaussian smearing of 0.2 eV. Each energy had a search for lower electronic states. rev-vdW-DF2's also tested for a magnet, and the other methods have spin only where it found one. Free molecules and solids were relaxed in rev-vdW-DF2 too, in cells and meshes of their own, and each method has one cutoff for them and the slab. Atoms count as bonded within 1.22 times the sum of their covalent radii plus 0.1 Å, and hollows of different stacking aren't told apart. Wavenumbers are with the slab held still, so by the reduced mass the stretch of a bond to one of its atoms is too low, by up to about half where that atom is much the lighter.", "search": "The learned potential PET-MAD relaxed 112 starts, which were made by docking it at random sites. It then tried 64 changes to the lowest. Another learned potential relaxed 144 more starts. DFT relaxed 5 of the proposed structures.", "known_errors": ["Against 9 binding energies of H, O and small molecules on Ru, Rh and Ir, derived from measurements, the mean absolute error was 0.33 eV (29% of the mean size) in rev-vdW-DF2, 0.49 (43%) in r²SCAN+rVV10, 0.33 (29%) in optB88-vdW and 0.29 (25%) in RPBE. In rev-vdW-DF2, all of them were too strong. RPBE's error is mostly that of NH₃ and two alkanes, which it binds too weakly or not at all. In rev-vdW-DF2, 7 differences between them of over 0.2 eV (0.61 on average) were 25% off, and 100% had the right sign. So rev-vdW-DF2 missed our pass mark (0.2 eV and 25%, with differences under 50% off and 85% right in sign). Trends between faces are barely tested. No measured case had a halogen, a precursor or a large ligand, or was on Mo or a compound.", "A random 75 early fragments were searched again, about three times as hard and from another seed. In rev-vdW-DF2 that found a state over 0.1 eV lower (3% of a mean formation energy) in 6 of them, by at most 0.8 eV. The larger ones among them had had about 50 to 65 starts on PET-MAD, where later ones have 112."], "formation_energy_eV": {"reaction": "4 CH4(g) → CH3C(CH)CH3* + 4.5 H2(g)", "rev-vdW-DF2": 1.83, "r²SCAN+rVV10": 1.98, "optB88-vdW": 1.92, "RPBE": 3.33, "range": "1.50 eV, 66% of their mean size (0.15 eV without RPBE)", "signs": "agree"}, "in_rev-vdW-DF2": {"bonded": "C to 3 W; H to 1 W (×2); C to 1 W", "bonds_to_the_slab_Å": {"C1–W(s)": [2.17, 2.23, 2.29], "H2–W(s)": [2.02], "C3–W(s)": [2.29], "H10–W(s)": [2.12]}, "own_bonds_Å": {"C1–H2": 1.17, "C1–C3": 1.47, "C3–C4": 1.52, "C3–C8": 1.51}, "bader_charge_e": -0.94, "bader_charges_e": {"C1": -0.74, "C3": -0.17, "C4": 0.02, "C8": -0.0}, "work_function_eV": {"clean": 5.02, "with_it": 4.51}, "d_band_centre_of_the_bonded_atoms_when_clean_eV": 0.0, "largest_move_of_a_slab_atom_Å": 0.08, "wavenumbers_cm-1": "84 127 166 226 235 245 321 365 435 470 529 697 796 913 955 979 1022 1101 1217 1254 1309 1344 1374 1418 1426 1481 2292 2604 2879 2881 2966 3004 3012", "poses_and_their_eV_above_it_on_the_structures_mesh": [["C to 3 W; H to 1 W (×2); C to 1 W", 0.0], ["C to 3 W; H to 1 W; C to 1 W", 0.08], ["C to 3 W; H to 1 W; C to 1 W", 0.25]], "structure_Å": "C1 0.00 0.00 1.49; H2 -0.88 0.62 1.96; C3 1.23 0.29 2.24; C4 1.20 1.43 3.25; H5 2.21 1.80 3.46; H6 0.76 1.08 4.20; H7 0.60 2.28 2.89; C8 2.04 -0.87 2.76; H9 1.56 -1.29 3.67; H10 2.04 -1.79 2.11; H11 3.07 -0.60 3.00; W(s) -0.36 -1.57 0.04; W(s) -1.32 1.06 0.03; W(s) 1.49 1.01 0.07; W(s) 2.45 -1.61 0.04"}, "run_times": ["a search for a fragment's poses with the learned potential PET-MAD (75 atoms): 328 s on 16 vCPUs (AMD EPYC).", "relaxations with a learned potential, and not DFT (75 atoms): 34 s on one shared H100.", "rev-vdW-DF2 relaxation of a slab, 6 runs (64 to 75 atoms): 78 to 359 s each on 16 vCPUs (AMD EPYC, Intel Xeon).", "rev-vdW-DF2 single point on a slab, with a search for lower electronic states, 3 runs (64 to 75 atoms): 122 to 322 s each on 16 vCPUs (AMD EPYC, Intel Xeon).", "r²SCAN+rVV10 single point on a slab, with a search for lower electronic states, 2 runs (64 to 75 atoms): 151 to 298 s each on 16 vCPUs (AMD EPYC, Intel Xeon).", "optB88-vdW single point on a slab, with a search for lower electronic states, 2 runs (64 to 75 atoms): 45 to 88 s each on 16 vCPUs (AMD EPYC).", "RPBE single point on a slab, with a search for lower electronic states, 2 runs (64 to 75 atoms): 29 to 49 s each on 16 vCPUs (AMD EPYC).", "rev-vdW-DF2 force constants of an adsorbate by finite differences in the DFT code, 2 runs (75 atoms): 1,048 to 2,467 s each on 16 vCPUs (AMD EPYC, Intel Xeon)."]}